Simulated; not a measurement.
{"formula": "Cr2MnIrN", "space_group": "Pmm2", "property": "Mössbauer parameters", "of": {"nucleus": "193Ir"}, "method": {"name": "r²SCAN", "program": "dft", "known_error": "These runs use the DFT code's usual PAW data, as the ground state did."}, "notes": ["The hyperfine field rests on the calculated magnetic order, leaves out its orbital and dipolar parts, which can be as large, and isn't given as a value. It has hardly been tested at this nucleus, and may be several times off.", "Spin–orbit coupling is left out, which can move the gradients at and beside Ir. In our tests it moved some heavy elements' by next to nothing, and Bi's in Bi₂Se₃ by over half.", "The gradients are those of the magnetic state, whose order, uneven filling of the orbitals or slight distortion can give a site a gradient or an asymmetry that the structure's symmetry forbids.", "The remaining notes are on the crystal's structure and ground state.", "A non-collinear magnetic order, of which none was calculated, may be lower.", "r²SCAN can give a metal moments that are too large, or that the real one lacks, and can choose the wrong order."], "structure": {"cell": {"a": 3.879, "b": 3.914, "c": 3.956}, "sites": [["Cr", "1a", 0, 0, 0], ["Cr", "1c", 0.5, 0, 0.4691], ["Mn", "1b", 0, 0.5, 0.5285], ["Ir", "1d", 0.5, 0.5, 0.9943], ["N", "1a", 0, 0, 0.5025]], "relaxed_in": "r²SCAN", "starting_structure": "a calculated one from the Alexandria database"}, "values": {"sites": {"Ir": {"isomer_shift_mm_per_s": 0.7, "quadrupole_splitting_mm_per_s": 0.65, "Vzz_1e21_V_per_m2": 4.1, "asymmetry": 0.44, "Vzz_axis": "along a", "contact_hyperfine_field_T": null}}}, "ground_state": {"method": "r²SCAN", "program": "dft", "energy_above_hull_meV_per_atom": 132, "magnetic_order": "antiferromagnetic"}, "notes_on_the_results": {"notes": ["The parameters are for atoms at rest. Velocities are for the γ ray of 73 keV. The splitting has the sign of eQVzz, for the ground level's tabulated quadrupole moment Q of +751 mb (Stone, IAEA, INDC(NDS)-0833, 2021).", "At Ir the calculation gives a contact hyperfine field of size 16.4 T.", "By Löwdin's projections in the DFT code, Ir's d orbitals hold 8.18 electrons, and dxy + dx²−y² − (dxz + dyz)/2 − dz² is −0.01, with z along the axis of Vzz. These counts move charge from anions to cations, so they compare only between sites with like neighbours, and to about 0.03 electron. A positive imbalance makes Vzz more positive, but uneven p orbitals, which aren't counted, often outweigh it.", "The isomer shift is against Ir metal, from the density at the nucleus by a straight line that is fitted to the measured shifts of 7 sites. So few sites make the known error itself unsure, and five of them are complex ions, which we calculated in salts of our own choice.", "The remaining notes are on the crystal's structure and ground state.", "The crystal's relaxation began in space group P4/mmm with 5 atoms in the primitive cell, and didn't keep that symmetry."]}, "run_times": {"this_property": ["r²SCAN single point with electric field gradients (10 atoms, 3,150 k-points, spin-polarised): 4.8 min on 16 vCPUs (Intel Xeon).", "r²SCAN single point with electric field gradients on a coarser k-mesh as a check (10 atoms, 1,568 k-points, spin-polarised): 2.0 min on 16 vCPUs (Intel Xeon).", "r²SCAN single point (10 atoms, 770 k-points, spin-polarised): 92 s on 16 vCPUs (AMD EPYC).", "Together these used 2.2 vCPU-hours."]}}